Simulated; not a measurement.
{"formula": "Ba2YCu4O8", "space_group": "Cmmm", "property": "optical response and colour of a metal", "method": {"name": "r²SCAN", "program": "dft", "known_error": "In our tests on 21 metals, its reflectance near 633 nm missed the measured one by 4 percentage points in the median, but by 19 to 28 in copper, TiN and AuAl₂, and in an earlier test by 38 in VN."}, "notes": ["The spectrum is that of independent particles, without local fields or spin–orbit coupling. The free electrons' damping isn't calculated, but taken as 0.1 eV. The transitions between bands are smeared by 0.1 eV, and their lifetimes, which would smooth peaks and dips, are left out.", "A reflectance is a flat surface's at normal incidence, and the colour is that of its mirror reflection in daylight. They and ε are means over polarisations. The film is free-standing and has that mean ε, and the sunlight is AM1.5G. The sphere is far smaller than the wavelength, and a value for a range is a mean over photon energy.", "The lowest plasmon is taken as the first energy at which ε₁ rises through zero with an ε₂ under 2, or under 5 if that zero is sharp. The strongest peak of energy loss can lie far higher.", "The remaining notes are on the crystal's structure and ground state.", "Without a U, r²SCAN can turn an insulating oxide or halide with moments into a metal.", "r²SCAN can give a metal moments that are too large, or that the real one lacks, and can choose the wrong order."], "caution": "The crystal's structure or ground state is in some doubt; see the notes after the results.", "values": {"unscreened_plasma_energy_of_free_electrons_eV": 2.37, "least_unscreened_plasma_energy_over_polarisations_eV": 0.53, "polarisation_of_plasmon_and_onset": "along a", "lowest_plasmon_eV": 1.08, "interband_onset_eV": null, "width_of_clear_window_above_plasmon_eV": 0.0, "reflectance_percent": {"450 nm": 22, "550 nm": 24, "633 nm": 30, "650 nm": 31}, "permittivity_at_633_nm": {"ε1": 1.7, "ε2": 4.7}, "interband_ε2": {"0.5 eV": 3.0, "0.75 eV": 1.5, "1 eV": 2.7, "1.25 eV": 10, "1.5 eV": 7.1, "2 eV": 4.4, "3 eV": 2.0, "5 eV": 1.9}, "colour_CIELAB": {"L*": 57, "a*": 4, "b*": 6, "C*": 7}, "sunlight_absorbed_by_an_opaque_piece_percent": 69, "daylight_through_a_10_nm_film_percent": 65, "width_of_hyperbolic_range_eV": 0.51, "absorption_of_a_small_sphere_in_water_um2_per_um3": {"400 to 700 nm": 25, "700 to 1350 nm": 10}, "mean_interband_ε2_from_800_to_2500_nm": 4.8}, "structure": {"cell": {"a": 3.854, "b": 27.102, "c": 3.857}, "sites": [["Ba", "4i", 0, 0.1352, 0], ["Y", "2a", 0, 0, 0], ["Cu", "4j", 0, 0.2872, 0.5], ["Cu", "4j", 0, 0.4389, 0.5], ["O", "4i", 0, 0.4472, 0], ["O", "4j", 0, 0.0525, 0.5], ["O", "4j", 0, 0.2182, 0.5], ["O", "4j", 0, 0.3543, 0.5]], "relaxed_in": "r²SCAN", "starting_structure": "a measured one from the Crystallography Open Database"}, "ground_state": {"method": "r²SCAN", "program": "dft", "energy_above_hull_meV_per_atom": 0, "magnetic_order": "antiferromagnetic"}, "notes_on_the_results": {"notes": ["The free electrons' plasma energy is 2.37 eV (3.9 along a, 0.5 along b and 1.1 along c). The plasmon is given for light polarised along a, where the crystal conducts best. With the transitions between bands, the lowest plasmon lies at 1.08 eV, where that polarisation's ε₁ rises through zero and ε₂, with the free electrons' part, is 4.8. With such a loss a zero counts only if its width is under a fifth of its energy, and this one's width is 0.17 eV, which depends on the assumed damping. By axis, the lowest plasmons are: 1.08 eV along a, none under 8 eV along b and none under 8 eV (a zero at 0.39 eV is too damped) along c.", "Up to 8 eV, the mean ε₂ of the transitions between bands has local peaks of 11 at 1.3 eV and 2.8 at 5.6 eV. For light polarised along a, the ε₂ of the transitions between bands is already over 1 at 0.3 eV, the lowest energy that is looked at, so no onset is given. But it falls under 1 higher up. Counting only energies below 5 eV, it stays there longest from 3.75 eV, and that stretch ends at 4.14 eV. It is over 1 at the plasmon, so no clear window, in which it would stay under 1, opens there.", "At 633 nm, by axis, ε is −2.5 + 4.5i along a, 5.6 + 6.6i along b and 1.8 + 3.0i along c. Depending on the polarisation, it reflects 45% along a, 29% along b and 16% along c, a contrast of 29 points.", "Between 0.5 and 5 eV, a small sphere of it in water absorbs with its most prominent peak at 2.76 eV, where its cross-section for each volume is 32 μm² per μm³ and ε is −0.79 + 3.0i for the polarisation that absorbs most. The sphere's plasmon needs ε₁ near −3.5 and a small ε₂.", "From 0.48 eV to 0.99 eV the crystal is hyperbolic: ε₁ is negative for one polarisation and positive for another, and in both larger in size than ε₂. The loss matters least at 0.60 eV, where ε is −35 + 10i along a, 5.2 + 1.2i along b and 4.9 + 1.5i along c. Its lower end is set by the positive ε₁, and just beyond it ε is 2.4 + 2.5i along c. Its upper end is set by the negative ε₁, and just beyond it ε is −4.2 + 4.5i along a.", "r²SCAN puts the filled d bands of Cu too high, so any transitions from them begin too low, in a true metal by some tenths of an eV. These are the figures of the magnetic order that is given, and can change much with that order. The plasma energy and colour can be far off if the moments are false. Its free electrons move almost only along one direction. Such a metal often opens a gap by a Peierls distortion, which needs a larger cell or less symmetry than the relaxation allows.", "The remaining notes are on the crystal's structure and ground state.", "Learned potentials relaxed some other structures of this formula and put them higher, and DFT didn't calculate them, so one may still be lower."]}, "run_times": {"this_property": ["r²SCAN single point with independent-particle optics (30 atoms, 242 k-points, 155 empty bands, spin-polarised): 8.1 h on 16 vCPUs (AMD EPYC)."]}}